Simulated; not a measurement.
{"formula": "C7H2BrF4NO", "space_group": "P-1", "property": "relaxed structure and formation energy", "method": {"name": "r²SCAN+rVV10", "program": "dft", "known_error": "On molecular and organic crystals with hydrogen in our tests, none with a Hubbard U, it put 14 formation energies 0.1 eV per atom below their measured enthalpies, and made volumes 5% too small, on average. Its competing phases and elements may have used any of our builds. Put on one zero, their energies agreed within 0.13 meV per atom in nine of ten, but about one magnetic run in fifty ended in another state."}, "notes": ["The hull is built from a list of measured and predicted phases of these elements, in the same method. Most of those were relaxed by a learned potential and then loosely by DFT, which in a few left the potential's cell as it was.", "The cohesive energy is relative to free atoms, and not to free molecules.", "An organic compound can lie far above the hull and still keep, since its bonds change only over high barriers.", "The groups are judged by their atoms' distances, and leave out bonds to metals.", "A label such as C1 counts that element's sites, in the structure's order.", "The formation energy is relative to graphite, H₂ molecules, O₂ molecules, N₂ molecules, solid Br₂ and F₂ molecules.", "Our list of phases has no other structure of this formula, so none was compared.", "In a crystal of molecules, the gap in r²SCAN+rVV10 was typically 35 to 45% narrower than by G₀W₀ in our tests."], "structure": {"cell": {"a": 4.198, "b": 5.9, "c": 15.21, "alpha": 81.23, "beta": 83.19, "gamma": 86.78}, "sites": [["C", "2i", 0.0266, 0.4114, 0.319], ["C", "2i", 0.0289, 0.7289, 0.1962], ["C", "2i", 0.1123, 0.2956, 0.4045], ["C", "2i", 0.1165, 0.6315, 0.2789], ["C", "2i", 0.1525, 0.3895, 0.8512], ["C", "2i", 0.1614, 0.7021, 0.7293], ["C", "2i", 0.248, 0.6071, 0.8124], ["H", "2i", 0.0148, 0.1276, 0.4292], ["H", "2i", 0.4895, 0.3458, 0.5542], ["O", "2i", 0.3502, 0.2495, 0.5285], ["N", "2i", 0.2978, 0.3858, 0.4495], ["Br", "2i", 0.2696, 0.2579, 0.9626], ["F", "2i", 0.1225, 0.9394, 0.1626], ["F", "2i", 0.2643, 0.9102, 0.6947], ["F", "2i", 0.2946, 0.7559, 0.3192], ["F", "2i", 0.4282, 0.7264, 0.8537]], "relaxed_in": "r²SCAN+rVV10", "before_relaxation": {"source": "a measured one from the Crystallography Open Database", "space_group": "P-1", "cell": {"a": 4.29, "b": 5.999, "c": 15.371, "alpha": 80.98, "beta": 84.42, "gamma": 88.34}, "sites": [["C", "2i", 0.0245, 0.4111, 0.3178], ["C", "2i", 0.0312, 0.7244, 0.1968], ["C", "2i", 0.106, 0.2972, 0.4038], ["C", "2i", 0.116, 0.6286, 0.2782], ["C", "2i", 0.1509, 0.3899, 0.8508], ["C", "2i", 0.1621, 0.6991, 0.7308], ["C", "2i", 0.246, 0.6049, 0.8127], ["H", "2i", 0.0197, 0.1574, 0.4268], ["H", "2i", 0.46, 0.321, 0.5507], ["O", "2i", 0.3363, 0.2463, 0.5276], ["N", "2i", 0.293, 0.3847, 0.4481], ["Br", "2i", 0.2656, 0.2596, 0.9616], ["F", "2i", 0.1269, 0.9338, 0.1633], ["F", "2i", 0.2656, 0.9068, 0.6969], ["F", "2i", 0.2945, 0.7509, 0.3195], ["F", "2i", 0.4263, 0.7225, 0.8551]]}}, "values": {"formation_energy_eV_per_atom": -0.486, "energy_above_hull_meV_per_atom": 397, "cohesive_energy_eV_per_atom": 4.94, "band_gap_eV": 2.91, "gap_is_direct": false, "least_direct_gap_eV": 3.02, "density_g_per_cm3": 2.44, "volume_Å3_per_atom": 11.55, "magnetic_order": "none", "covalent_groups_of_non_metals_per_formula_unit": {"C7H2BrF4NO": 1}, "dimensions_of_bonding": 0, "is_polar": false, "nearest_neighbours_Å": {"H–O": 0.99, "C–H": 1.09, "C–N": 1.28, "C–F": 1.33, "C–C": 1.38, "C–Br": 1.86}, "neighbours": {"C1": "3 C (2 at 1.40 and 1 at 1.45 Å)", "C2, C4, C6 and C7": "1 F at 1.33 Å and 2 C at 1.38 to 1.40 Å", "C3": "1 H at 1.09 Å, 1 N at 1.28 Å and 1 C at 1.45 Å (N–C–C 122°)", "C5": "2 C at 1.39 Å (118° apart) and 1 Br at 1.86 Å", "H1": "1 C at 1.09 Å", "H2": "1 O at 0.99 Å, facing 1 N at 1.85 Å (O–H···N 151°)", "O": "1 H at 0.99 Å and 1 N at 1.37 Å", "N": "1 C at 1.28 Å and 1 O at 1.37 Å (C–N–O 113°)", "Br": "1 C at 1.86 Å", "F1, F2, F3 and F4": "1 C at 1.33 Å"}, "lowest_mixture_of_other_formulas": [{"formula": "C", "share_of_atoms": 0.35}, {"formula": "CF4", "space_group": "C2/c", "share_of_atoms": 0.283, "formation_energy_eV_per_atom": -2.036, "structure_is_from": "the Materials Project"}, {"formula": "NH4Br3", "space_group": "Pnma", "share_of_atoms": 0.167, "formation_energy_eV_per_atom": -0.467, "structure_is_by_analogy": true}, {"formula": "CO2", "space_group": "Pa-3", "share_of_atoms": 0.094, "formation_energy_eV_per_atom": -1.384, "structure_is_from": "the Materials Project"}, {"formula": "NH4(HF)3F", "space_group": "R3c", "share_of_atoms": 0.071, "formation_energy_eV_per_atom": -1.365, "structure_is_from": "the Materials Project"}, {"formula": "N2", "space_group": "P4_2/mnm", "share_of_atoms": 0.036, "formation_energy_eV_per_atom": -0.047, "structure_is_from": "the Materials Project"}], "energy_above_that_mixture_meV_per_atom": 397}, "measured": ["Measured at 143 K: a = 4.290 Å, b = 5.999 Å, c = 15.371 Å, α = 80.98°, β = 84.42° and γ = 88.34° (Journal of the American Chemical Society, 2007; COD 4110139). The relaxed volume is 5.0% smaller. In the measured cell, the relaxed fractional coordinates put every atom but H within 0.07 Å of its measured place, and every H within 0.22 Å. A measured place of H is often rough, above all where it was found with X-rays, which hardly see H and put it too near the atom that it is bonded to.", "Measured: volume 12.15 Å³/atom (143 K, diffraction)."], "notes_on_the_results": {"notes": ["DFT reaches this structure both by itself and after a learned potential has taken the relaxation's first steps. No distortion of lower symmetry was looked for, except any that an order of spins or orbitals brings, so the crystal may be unstable against one.", "The strongest bonds, judged by their lengths, form separate C₇H₂ONBrF₄ groups, and the shortest contact between those is H–N at 1.85 Å. Between atoms other than H it is F–F at 2.75 Å.", "No moments survive from a start with parallel spins.", "The band gap is indirect, from the zone-boundary point k = (0.5, 0, 0.5) to a point near k = (0, 0.08, 0.33). The least direct gap lies at Γ. Here k is in the reciprocal axes of the conventional cell."]}, "run_times": {"relaxation_and_ground_state": ["The learned potential PET-MAD, first guess at the structure, which DFT may not use (32 atoms): 21 s on 4 vCPUs (AMD EPYC).", "r²SCAN+rVV10 single point, 2 runs (32 atoms, spin-polarised): 10 s (30 k-points) and 11 s (32 k-points) on 16 vCPUs (AMD EPYC).", "r²SCAN+rVV10 relaxation, 3 runs (32 atoms): from 19 s (18 k-points, 10 steps) to 27 s (30 k-points, 13 steps) on 16 vCPUs (AMD EPYC), summing to 66 s.", "r²SCAN+rVV10 single point with band energies, 2 runs (32 atoms, 32 k-points): 15 s (bands at 52 k-points) and 18 s (bands at 102 k-points) on 16 vCPUs (AMD EPYC).", "Together these used 33 vCPU-minutes."]}}